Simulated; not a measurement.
{"material": "amorphous SiO₂/largely crystalline HfO₂ with an oxide layer of 75% Zr and 25% Gd", "family": "dipole layers between amorphous silica and largely crystalline hafnia", "design": {"dopant": "Gd", "codopant": "Zr", "share": 75}, "added_cations_1e14_per_cm2": {"Gd": 1.81, "Zr": 5.44}, "method": "Learned potentials made this structure. NEP89 quenched the two films, and PET-MAD relaxed them, and then, with every mass set to 25 u, melted the middle of the stack at 5000 K, held it at 3200 K for 4.5 ps, cooled it to 1400 K in 9 ps and then to 100 K, and relaxed it. r²SCAN in VASP at 420 eV (PAW, Γ point, dipole correction) then relaxed it for up to 12 steps, towards 0.12 eV/Å. Atoms tagged 0 stayed where the potentials put them, and those tagged 2 moved as one body. A threshold shift is the vacuum step of a blank, which is the same stack with a layer of HfO₂, less this stack's. The learned potential is poor for open 4f shells, so it melted Y in place of Gd, and only the DFT relaxation tells the two apart. There Gd is trivalent, with its 4f electrons held in the core, so their levels are left out of the gap. Our DFT code has no PAW file of Eu, Gd or Yb with 4f in the core, so VASP calculated these cells. The undoped ones are our DFT code's.", "check_against_measurements": "This method missed its check: for six elements, differences between mean shifts were 0.32 V off, where 0.25 was allowed and predicting no change gives 0.44. That supports a large change's direction, and not its size. The other quantities are unchecked. Measured with Gd alone, in other stacks: about −0.35 V from a cap of unknown dose, though +0.11 V without the gate's silicon overlayer (Caraveo-Frescas et al., Applied Physics Letters, 2012). No measured shift was compared for Zr.", "limits": "There is no silicon channel, gate metal or fixed charge, and the layer was put at the interface by hand. The potentials have no explicit long-range electrostatics. PET-MAD's energies favour large dipoles more than r²SCAN's do, so it probably exaggerates differences between layers. The slab's free faces can set its gap. The melt's height is fixed by an assumed volume for each oxide, which the added thickness mostly repeats.", "note": "This is one small glass. Its step scatters from glass to glass by 0.6 to 1.2 V, depending on the layer, so only the mean of many is a prediction. A state's shares are of its weight inside VASP's PAW spheres, and another division would give other shares.", "zero_of_the_shifts": "The blank only adds HfO₂ to HfO₂, which should shift nothing, yet its vacuum step lies 0.26 ± 0.05 V from that of the stack with no layer, for an unknown cause. So the zero of these shifts is unsure by about that much, and those from the blank were mostly more negative than the measured ones. This layer's mean shift is negative from the blank and positive from the stack with no layer, so the calculation doesn't show which way it moves a threshold.", "threshold_shift_of_all_cells_V": {"mean": -0.094, "standard_error": 0.072, "cells": 128, "mean_from_the_stack_with_no_layer": 0.171}, "r2SCAN": {"vacuum_step_hafnia_less_silica_eV": -2.973, "slab_gap_eV": 3.039, "highest_filled_state_shares": {"O": 0.95, "Si": 0.01, "Hf": 0.0, "Zr": 0.01, "Gd": 0.04}, "lowest_empty_state_shares": {"O": 0.13, "Si": 0.0, "Hf": 0.81, "Zr": 0.06, "Gd": 0.0}, "threshold_shift_V": 1.346, "largest_force_left_eV_per_angstrom": 0.312, "dopants": {"Gd": {"effective_coordination_number": 4.35, "oxygen_bond_angstrom": 2.248, "share_of_its_oxygens_on_Si": 0.88, "share_of_its_oxygens_on_Hf": 0.0}, "Zr": {"effective_coordination_number": 5.48, "oxygen_bond_angstrom": 2.115, "share_of_its_oxygens_on_Si": 0.63, "share_of_its_oxygens_on_Hf": 0.4}}, "Si_O_Si_bridges": 37, "oxygens_on_one_Si": 22, "O_O_bonds": 0}, "structure_from_the_learned_potentials": {"cell_angstrom": [10.5, 10.5, 29.0], "elements": "O O O Si O Si Si Si O O O O O O Si O Si Si O O O O O O Si O Si O O Si Si Si O Si O O O Si Si O O O O O O O O Si O O O Si O Si O O O O O O Si O Si O Si O Si O Si O Si O O O O O O O Hf O O O O O O Hf Hf Hf O Hf O Hf O O Hf O O O O O O O O O O Hf O O Hf O O O O Hf O Hf Hf O O O O Hf O Hf O O Hf O O O Hf Hf O O Hf Hf Hf Hf O Hf Hf O O Hf O O O O Zr O Gd O Zr O O Zr O O Zr Zr O O Zr Gd O O O", "tags": "10100011111111100111100011000101010111110011101110101110000000100111000011211211212212221111122212121121122211221111222221211221111121222221222111111111111111111111111", "positions_angstrom": [[5.492, 7.642, 11.573], [4.009, 0.845, 5.705], [0.118, 2.61, 9.976], [4.506, 9.771, 5.82], [3.148, 3.468, 6.172], [2.521, 4.906, 6.769], [3.382, 4.916, 9.729], [9.217, 2.95, 9.196], [1.461, 1.716, 12.726], [9.973, 6.203, 11.145], [7.089, 4.614, 15.11], [9.802, 0.121, 11.861], [2.047, 5.618, 10.382], [8.461, 8.147, 12.266], [0.126, 0.623, 15.401], [4.399, 2.02, 8.065], [7.486, 9.611, 6.011], [4.005, 1.914, 9.692], [6.717, 7.703, 15.4], [3.021, 0.742, 10.211], [7.288, 10.457, 11.604], [7.993, 0.663, 5.87], [10.472, 0.589, 6.254], [8.596, 8.468, 5.597], [5.763, 0.205, 11.051], [7.406, 6.345, 10.45], [9.773, 7.464, 6.153], [3.448, 8.718, 5.109], [9.188, 4.302, 8.282], [1.104, 2.947, 13.709], [3.411, 1.947, 6.767], [8.473, 6.598, 11.643], [0.634, 7.739, 5.263], [5.456, 1.111, 15.205], [2.069, 1.305, 7.426], [3.153, 8.747, 13.805], [1.58, 7.322, 15.196], [8.646, 9.569, 11.418], [1.021, 6.678, 11.021], [8.071, 5.635, 12.893], [2.666, 6.396, 6.061], [0.243, 10.16, 8.65], [8.943, 8.928, 9.932], [3.358, 3.354, 10.099], [4.769, 2.138, 14.21], [9.349, 5.873, 6.08], [5.729, 9.813, 9.716], [2.494, 7.214, 13.838], [0.941, 8.025, 10.071], [8.902, 1.745, 8.148], [5.406, 1.704, 10.541], [9.834, 4.478, 6.794], [4.771, 5.525, 10.259], [7.189, 4.392, 13.435], [8.272, 2.926, 10.519], [1.863, 9.152, 6.949], [10.144, 7.732, 7.73], [6.03, 9.548, 5.238], [9.42, 3.087, 5.988], [0.948, 4.583, 6.942], [9.185, 1.55, 6.548], [3.348, 5.159, 8.126], [5.816, 6.759, 10.276], [7.209, 9.273, 7.574], [2.166, 7.961, 5.834], [4.742, 10.226, 12.226], [10.298, 8.669, 9.071], [8.054, 2.976, 13.506], [1.078, 0.036, 7.31], [4.611, 9.432, 7.418], [5.838, 8.989, 8.372], [5.655, 7.423, 8.76], [0.697, 0.449, 16.912], [3.128, 4.354, 19.967], [1.736, 4.34, 23.839], [8.594, 6.092, 18.262], [5.917, 7.863, 20.124], [4.174, 0.831, 23.889], [9.993, 0.994, 18.49], [8.413, 4.281, 19.888], [1.771, 2.593, 21.882], [6.123, 6.238, 17.953], [1.734, 0.84, 23.835], [6.987, 7.834, 23.84], [0.932, 0.757, 20.031], [5.612, 4.334, 22.366], [0.364, 4.336, 22.364], [8.28, 6.083, 23.464], [0.614, 4.361, 20.256], [7.326, 2.566, 19.77], [4.374, 0.692, 16.36], [2.02, 6.053, 19.729], [1.229, 8.713, 17.966], [4.177, 4.333, 23.89], [5.612, 0.832, 22.367], [9.425, 0.836, 23.891], [0.599, 6.004, 18.266], [1.773, 9.584, 21.881], [6.753, 1.775, 15.98], [9.428, 4.335, 23.889], [9.153, 4.483, 16.45], [0.588, 7.824, 20.239], [9.743, 2.588, 22.074], [3.494, 2.308, 18.637], [8.445, 7.878, 19.924], [8.278, 9.583, 23.465], [9.748, 9.588, 22.076], [4.495, 2.583, 22.076], [7.419, 9.641, 19.769], [4.491, 4.212, 16.426], [7.022, 6.085, 21.88], [9.746, 6.085, 22.07], [3.176, 7.74, 20.036], [4.563, 4.229, 18.4], [8.93, 7.834, 16.508], [9.831, 4.353, 18.406], [8.277, 2.585, 23.466], [4.497, 9.582, 22.073], [7.023, 9.579, 21.882], [6.987, 4.337, 23.836], [1.736, 7.834, 23.833], [4.879, 0.887, 18.25], [1.773, 6.082, 21.877], [9.878, 7.744, 18.407], [5.988, 2.668, 18.324], [4.497, 6.082, 22.073], [0.361, 0.838, 22.366], [5.956, 0.769, 20.159], [3.698, 9.926, 18.959], [8.543, 0.89, 20.053], [1.991, 9.342, 19.79], [1.928, 2.753, 19.811], [9.428, 7.833, 23.886], [8.969, 9.72, 18.2], [0.364, 7.834, 22.361], [5.615, 7.832, 22.366], [3.028, 6.082, 23.462], [3.027, 2.584, 23.465], [4.177, 7.832, 23.89], [7.205, 6.12, 19.786], [3.028, 9.581, 23.464], [7.02, 2.583, 21.883], [6.984, 0.833, 23.836], [4.555, 7.794, 18.438], [0.1, 2.224, 14.945], [5.863, 4.482, 20.154], [5.674, 4.408, 12.995], [6.169, 10.166, 14.769], [7.578, 9.438, 16.194], [0.657, 2.773, 18.286], [2.517, 10.459, 12.112], [1.091, 10.162, 14.577], [9.752, 2.239, 11.719], [6.361, 9.641, 17.931], [8.676, 2.425, 17.976], [4.249, 4.151, 14.47], [8.994, 0.403, 15.504], [3.762, 6.225, 13.954], [2.126, 8.999, 16.059], [7.62, 6.166, 16.389], [3.888, 8.422, 16.686], [1.589, 7.114, 12.485], [8.385, 2.803, 15.544], [5.332, 8.37, 13.522], [3.538, 6.072, 18.283], [2.304, 3.747, 14.349], [0.016, 3.745, 12.852]]}, "structure_after_r2SCAN": {"cell_angstrom": [10.5, 10.5, 29.0], "elements": "O O O Si O Si Si Si O O O O O O Si O Si Si O O O O O O Si O Si O O Si Si Si O Si O O O Si Si O O O O O O O O Si O O O Si O Si O O O O O O Si O Si O Si O Si O Si O Si O O O O O O O Hf O O O O O O Hf Hf Hf O Hf O Hf O O Hf O O O O O O O O O O Hf O O Hf O O O O Hf O Hf Hf O O O O Hf O Hf O O Hf O O O Hf Hf O O Hf Hf Hf Hf O Hf Hf O O Hf O O O O Zr O Gd O Zr O O Zr O O Zr Zr O O Zr Gd O O O", "tags": "10100011111111100111100011000101010111110011101110101110000000100111000011211211212212221111122212121121122211221111222221211221111121222221222111111111111111111111111", "positions_angstrom": [[5.486, 7.603, 11.463], [4.009, 0.845, 5.705], [0.161, 2.596, 9.885], [4.506, 9.771, 5.82], [3.148, 3.468, 6.172], [2.521, 4.906, 6.769], [3.419, 4.894, 9.712], [9.226, 2.953, 9.172], [1.533, 1.706, 12.436], [10.038, 6.25, 11.09], [7.328, 4.398, 15.011], [9.848, 0.075, 11.826], [2.142, 5.662, 10.406], [8.452, 8.146, 12.257], [0.442, 0.629, 15.007], [4.399, 2.02, 8.065], [7.486, 9.611, 6.011], [4.023, 1.92, 9.669], [7.07, 7.62, 15.15], [3.069, 0.697, 10.105], [7.313, 10.46, 11.546], [7.993, 0.663, 5.87], [10.472, 0.589, 6.254], [8.596, 8.468, 5.597], [5.773, 0.223, 11.03], [7.447, 6.276, 10.483], [9.773, 7.464, 6.153], [3.448, 8.718, 5.109], [9.188, 4.302, 8.282], [1.309, 2.964, 13.417], [3.411, 1.947, 6.767], [8.548, 6.6, 11.624], [0.634, 7.739, 5.263], [5.766, 0.928, 14.88], [2.069, 1.305, 7.426], [3.345, 8.671, 13.714], [1.795, 7.479, 15.194], [8.658, 9.565, 11.383], [1.088, 6.709, 11.001], [8.306, 5.638, 12.944], [2.666, 6.396, 6.061], [0.243, 10.16, 8.65], [8.956, 8.877, 9.922], [3.33, 3.338, 10.098], [5.318, 2.176, 14.018], [9.349, 5.873, 6.08], [5.73, 9.83, 9.702], [2.592, 7.182, 13.798], [0.999, 8.079, 10.076], [8.902, 1.745, 8.148], [5.415, 1.73, 10.541], [9.834, 4.478, 6.794], [4.856, 5.425, 10.2], [7.429, 4.312, 13.312], [8.332, 2.937, 10.528], [1.863, 9.152, 6.949], [10.144, 7.732, 7.73], [6.03, 9.548, 5.238], [9.42, 3.087, 5.988], [0.948, 4.583, 6.942], [9.185, 1.55, 6.548], [3.348, 5.159, 8.126], [5.861, 6.686, 10.216], [7.209, 9.273, 7.574], [2.166, 7.961, 5.834], [4.756, 10.22, 12.2], [10.317, 8.665, 9.057], [8.279, 2.886, 13.345], [1.078, 0.036, 7.31], [4.611, 9.432, 7.418], [5.838, 8.989, 8.372], [5.655, 7.423, 8.76], [1.11, 0.438, 16.484], [3.639, 4.344, 19.552], [2.32, 4.338, 23.399], [9.146, 6.088, 17.832], [6.488, 7.842, 19.74], [4.759, 0.829, 23.449], [10.503, 0.954, 18.132], [8.969, 4.252, 19.422], [2.356, 2.591, 21.442], [6.646, 6.144, 17.598], [2.319, 0.838, 23.395], [7.572, 7.832, 23.4], [1.476, 0.759, 19.637], [6.197, 4.332, 21.926], [0.949, 4.335, 21.923], [8.865, 6.081, 23.023], [1.164, 4.364, 19.826], [7.864, 2.55, 19.352], [4.559, 0.464, 15.921], [2.565, 6.083, 19.304], [1.711, 8.826, 17.625], [4.762, 4.331, 23.45], [6.197, 0.83, 21.927], [10.01, 0.834, 23.451], [1.129, 6.016, 17.854], [2.358, 9.583, 21.441], [6.98, 1.343, 15.993], [10.013, 4.333, 23.449], [9.573, 4.381, 16.077], [1.154, 7.822, 19.823], [10.328, 2.586, 21.633], [4.058, 2.246, 18.289], [9.002, 7.862, 19.479], [8.863, 9.581, 23.025], [10.333, 9.586, 21.636], [5.08, 2.581, 21.636], [7.946, 9.609, 19.347], [4.744, 4.122, 16.165], [7.607, 6.084, 21.44], [10.331, 6.083, 21.63], [3.727, 7.772, 19.621], [5.079, 4.264, 18.072], [9.366, 7.845, 16.113], [10.394, 4.376, 17.97], [8.862, 2.583, 23.026], [5.082, 9.58, 21.633], [7.608, 9.577, 21.442], [7.572, 4.335, 23.396], [2.321, 7.832, 23.393], [5.454, 0.922, 17.724], [2.358, 6.08, 21.437], [10.411, 7.765, 17.948], [6.513, 2.753, 17.945], [5.082, 6.081, 21.633], [0.946, 0.836, 21.926], [6.51, 0.768, 19.665], [4.259, 9.949, 18.502], [9.087, 0.872, 19.678], [2.571, 9.362, 19.369], [2.461, 2.737, 19.369], [10.013, 7.831, 23.446], [9.432, 9.726, 17.8], [0.949, 7.832, 21.921], [6.2, 7.83, 21.926], [3.613, 6.08, 23.022], [3.612, 2.582, 23.024], [4.762, 7.83, 23.45], [7.768, 6.102, 19.361], [3.613, 9.579, 23.024], [7.605, 2.581, 21.443], [7.569, 0.832, 23.396], [5.101, 7.843, 18.042], [0.325, 2.247, 14.676], [6.437, 4.48, 19.803], [5.939, 4.509, 12.815], [6.548, 10.067, 14.373], [7.961, 9.396, 15.817], [1.133, 2.737, 17.894], [2.471, 10.272, 11.901], [1.435, 10.211, 14.169], [9.868, 2.216, 11.646], [6.796, 9.48, 17.575], [9.143, 2.319, 17.557], [4.499, 4.111, 14.224], [9.325, 0.375, 15.142], [3.816, 6.132, 13.85], [2.674, 9.228, 15.734], [8.103, 6.122, 16.004], [4.369, 8.316, 16.295], [1.626, 7.167, 12.48], [8.644, 2.679, 15.404], [5.505, 8.257, 13.416], [4.095, 6.096, 17.947], [2.601, 3.574, 14.075], [0.217, 3.826, 12.647]]}, "run_times": ["melt and quench of 2 cells with the learned potential PET-MAD, 64 runs (167 atoms): 2,199 to 8,080 s each on 4 vCPUs (AMD EPYC, Intel Xeon).", "r²SCAN relaxation in VASP, 128 runs (167 atoms): 835 to 5,429 s each on 16 vCPUs (AMD EPYC, Intel Xeon).", "HSE06 single point in VASP, 4 runs (167 atoms): 1,705 to 3,071 s each on 16 vCPUs (AMD EPYC, Intel Xeon)."]}